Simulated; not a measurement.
{"formula": "AgPdF6", "space_group": "P-1", "property": "lattice thermal conductivity", "of": {"temperature_K": 300}, "method": {"name": "the phonons' Boltzmann equation with three-phonon, four-phonon and isotope scattering but none by spins, and wave-like tunnelling between branches, on forces from r²SCAN", "program": "The DFT code, phono3py 4.13 and FourPhonon 1.3, with our own scripts for the force constants", "known_error": "In our test of r²SCAN near 300 K on 44 crystals that are bonded in three dimensions, it lay typically 13% above single crystals' measured values and 50% above polycrystals', and one in ten was off by a factor of 2. None of those was a metal or a magnet, or held hydrogen."}, "notes": ["Those differ slightly, which adds to the error of any difference between the runs, and can by itself fail a check.", "The conductivity is a mean over directions, for the perfect lattice as it is at 0 K, whether or not that survives to this temperature.", "The force constants were fitted to the forces in 142 randomly displaced supercells, with Born charges found by perturbation theory with PBEsol+U, on the crystal as relaxed in that, with a U of 5 eV on Ag.", "The forces are those of the ferromagnetic state that was calculated, at 0 K. Heat that the spins carry is left out, and so is their scattering of phonons. That scattering would lower the lattice's part, above all where the spins are disordered. In our test at 300 K, MnF₂, MnO and MnTe, and NiO and Fe₂O₃ with a U, came out at 0.7 to 1.4 times their measured conductivities, but Cr₂O₃ at 3.4 times.", "The strongest bonds set the cubic forces' share, which says little of a loosely held atom.", "The carriers' medians are weighted by the heat that each mode carries, and that of the free path needn't be the product of the other two. These medians follow whichever modes still carry the heat, so more scattering can raise them.", "Branches are counted from the lowest at each wavevector.", "The phonons' mesh has 495 wavevectors, and a listed mode's share of the heat is that of all its equivalent wavevectors together. The modes nearest Γ also stand for the longer waves that the mesh misses, so their shares, and those of the lowest frequencies, depend on the mesh.", "Tunnelling between branches is in the conductivity, and is left out of the shares of the heat and of the medians.", "An element's sites are numbered in the order in which the structure lists them.", "The heat capacity and the diffusivity too are the vibrations' alone.", "Wavevectors q are in the reciprocal axes of the conventional cell.", "The remaining notes are on the crystal's structure and ground state.", "r²SCAN can choose the wrong magnetic order, or give one to a crystal that really has none."], "caution": "The crystal's structure or ground state is in some doubt; see the notes after the results.", "structure": {"cell": {"a": 4.973, "b": 5.037, "c": 10.033, "alpha": 77.1, "beta": 77.61, "gamma": 60.98}, "sites": [["Ag", "1a", 0, 0, 0], ["Ag", "1h", 0.5, 0.5, 0.5], ["Pd", "2i", 0.2019, 0.2856, 0.2497], ["F", "2i", 0.0768, 0.6717, 0.8687], ["F", "2i", 0.138, 0.437, 0.6328], ["F", "2i", 0.1579, 0.951, 0.3626], ["F", "2i", 0.2607, 0.6265, 0.1361], ["F", "2i", 0.4654, 0.9791, 0.8658], ["F", "2i", 0.4898, 0.2318, 0.3672]], "relaxed_in": "r²SCAN", "starting_structure": "a measured one from the Crystallography Open Database"}, "values": {"conductivity_W_per_m_K": 2.3, "conductivity_by_axis_W_per_m_K": {"a": 2.1, "b": 2.3, "c": 2.7}, "principal_conductivities_W_per_m_K": [1.8, 2.3, 2.7], "isotopically_pure_conductivity_W_per_m_K": 2.3, "conductivity_in_100_nm_grains_W_per_m_K": 1.9, "conductivity_by_axis_within_one_100_nm_grain_W_per_m_K": {"a": 1.8, "b": 1.9, "c": 2.3}, "frequency_below_which_heat_is_carried_in_100_nm_grains_cm-1": {"50%": 47, "90%": 124}, "percent_of_heat_by_the_lowest_three_branches_in_100_nm_grains": 67, "lattice_thermal_diffusivity_mm2_per_s": 0.87, "isochoric_heat_capacity_MJ_per_m3_K": 2.6, "heat_carriers": {"median_free_path_nm": 12, "median_speed_km_per_s": 2.0, "median_lifetime_ps": 5.8, "percent_of_heat_capacity_that_carries_half_the_heat": 1.5}, "frequency_below_which_heat_is_carried_cm-1": {"50%": 41, "90%": 106}, "percent_of_heat_by_frequency_cm-1": {"0 to 20": 18, "20 to 40": 30, "40 to 60": 24, "60 to 80": 13, "80 to 100": 5, "100 to 120": 2, "120 to 140": 2, "140 to 160": 1, "160 to 180": 1, "180 to 200": 0, "over 200": 5}, "percent_of_heat_by_branch": {"1": 27, "2": 26, "3": 19, "4": 6, "5": 5, "6": 4, "7 to 48": 14}, "modes_that_carry_the_most_heat": [{"branch": 3, "at": "q = (0, 0, 1/5)", "equivalent_wavevectors": 2, "frequency_cm-1": 25, "speed_km_per_s": 3.7, "lifetime_ps": 24, "percent_of_heat": 2.3}, {"branch": 2, "at": "q = (1/11, 0, 0)", "equivalent_wavevectors": 2, "frequency_cm-1": 14, "speed_km_per_s": 3.3, "lifetime_ps": 27, "percent_of_heat": 2.0}, {"branch": 2, "at": "q = (0, 1/9, 0)", "equivalent_wavevectors": 2, "frequency_cm-1": 17, "speed_km_per_s": 3.3, "lifetime_ps": 24, "percent_of_heat": 2.0}, {"branch": 1, "at": "q = (0, 1/9, 0)", "equivalent_wavevectors": 2, "frequency_cm-1": 12, "speed_km_per_s": 2.3, "lifetime_ps": 39, "percent_of_heat": 1.5}, {"branch": 3, "at": "q = (1/11, 1/9, 0)", "equivalent_wavevectors": 2, "frequency_cm-1": 25, "speed_km_per_s": 3.1, "lifetime_ps": 20, "percent_of_heat": 1.5}, {"branch": 2, "at": "q = (1/11, 1/9, 0)", "equivalent_wavevectors": 2, "frequency_cm-1": 19, "speed_km_per_s": 3.0, "lifetime_ps": 19, "percent_of_heat": 1.3}, {"branch": 3, "at": "q = (1/11, 0, 0)", "equivalent_wavevectors": 2, "frequency_cm-1": 25, "speed_km_per_s": 3.8, "lifetime_ps": 13, "percent_of_heat": 1.3}, {"branch": 2, "at": "q = (0, 0, 1/5)", "equivalent_wavevectors": 2, "frequency_cm-1": 17, "speed_km_per_s": 2.9, "lifetime_ps": 20, "percent_of_heat": 1.2}], "heat_capacity_weighted_anharmonic_linewidth_percent_of_frequency": 3.6, "cubic_forces_at_classical_thermal_displacements_percent_of_harmonic": 18, "four_phonon_percent_of_heat_carrying_phonons_scattering": 15, "tunnelling_percent_of_conductivity": 15}, "ground_state": {"method": "r²SCAN", "program": "dft", "energy_above_hull_meV_per_atom": 0, "magnetic_order": "ferromagnetic"}, "notes_on_the_results": {"notes": ["The direction of the lowest principal value lies 20° from the normal to b and c.", "The conductivity would be 16% higher without four-phonon scattering, and unchanged in the relaxation-time approximation.", "Our own correction for the longest sound waves, which phono3py's mesh samples poorly, gives 10% of the conductivity.", "The grains' walls are taken to scatter every phonon. The conductivity in grains includes 0.34 W/(m K) of tunnelling, which was calculated again with the walls' scattering added to the modes' widths. The values by axis within one grain include tunnelling.", "Tunnelling isn't calculated again for the mean values without four-phonon scattering and with one isotope of each element, but is held at 0.34 W/(m K).", "By the fitted force constants, the lowest optical mode at Γ is 55 cm⁻¹, with 53% of its kinetic energy on F (11% on F5 and 10% on F3) and 47% on Pd; and the lowest mode of the waves that double the cell, at q = (0, 0, 1/2), is 30 cm⁻¹, moving the atoms mostly along a, with 40% of its kinetic energy on F, 35% on Pd and 25% on Ag (25% on Ag2). Under 40 cm⁻¹ the fit can be off by tens of cm⁻¹, and can hide a weak instability. A mode can be low because its atoms are heavy, so these shares needn't show which atom is held most loosely.", "A separate calculation of its harmonic spectrum, by frozen waves, found no imaginary mode at its own wavevectors.", "The remaining notes are on the crystal's structure and ground state.", "Without a U, the gap in r²SCAN of a compound with moments on an open d shell can be several times too narrow."]}, "run_times": {"this_property": ["Drawing of randomly displaced supercells: 3 s on 4 vCPUs (Intel Xeon).", "r²SCAN single point, 145 runs (spin-polarised): from 14 s (48 atoms, 2×2×2 k-mesh) to 67 s (80 atoms, 8 k-points) on 16 vCPUs (AMD EPYC), summing to 91 min.", "r²SCAN single point (80 atoms, 8 k-points, spin-polarised): 3.0 min on 16 vCPUs (AMD EPYC).", "PBEsol+U single point, 4 runs (16 atoms, spin-polarised): from 11 s (24 k-points, light settings) to 34 s (60 k-points) on 4 vCPUs (AMD EPYC), summing to 88 s.", "PBEsol+U single point, 2 runs (16 atoms, 192 k-points, spin-polarised): 22 to 26 s each on 16 vCPUs (AMD EPYC).", "PBEsol+U search for the lowest filling of the orbitals, 2 runs (16 atoms, 12 k-points, spin-polarised, light settings): 9 to 38 s each on 4 vCPUs (AMD EPYC).", "PBEsol+U relaxation (16 atoms, 96 k-points, spin-polarised, 8 steps): 32 s on 16 vCPUs (AMD EPYC).", "PBEsol+U single point with band energies, 2 runs (16 atoms, 192 k-points, spin-polarised): 17 s (bands at 44 k-points) and 56 s (bands at 349 k-points) on 16 vCPUs (AMD EPYC).", "PBEsol+U DFPT permittivity and Born charges with their ground state (16 atoms, 192 k-points, 384-point k-mesh for the field's response in a reduced basis, spin-polarised): 5.7 min on 32 vCPUs (AMD EPYC).", "phono3py and FourPhonon, phonon Boltzmann transport with three-phonon scattering and randomly sampled four-phonon processes, after a fit of force constants to given forces (16 atoms, 495 three-phonon q-points): 13 min on 16 vCPUs (AMD EPYC).", "Together these used 32 vCPU-hours."]}}